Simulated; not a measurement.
{"formula": "NbPd2Ge3", "space_group": "Pmc2_1", "property": "Bader charges", "method": {"name": "r²SCAN, with Bader's analysis of the density", "program": "our DFT code", "known_error": "In our tests on over 100 crystals, our DFT code's and VASP's mean charges of an element differed by 0.01 e in the median, and by about 0.3 e at most, in perchlorates, where our DFT code's match a calculation with all the electrons."}, "notes": ["Sites are numbered by element in the order of the structure's list, and are given only where an element's atoms differ by 0.05 e or more.", "A Bader charge is not an oxidation state: in a salt it's usually smaller, and in an alloy it also counts how the atoms share the space.", "Our own script averages the atoms' charges, and gives any maximum of the density on a bond between two like atoms of a non-metal or metalloid to those atoms.", "Electrons between the atoms, as in an electride, count as an atom's unless the density has a maximum there."], "structure": {"cell": {"a": 3.64, "b": 9.511, "c": 5.687}, "sites": [["Nb", "2a", 0, 0.1059, 0], ["Pd", "2a", 0, 0.2145, 0.4967], ["Pd", "2b", 0.5, 0.4619, 0.5154], ["Ge", "2a", 0, 0.3828, 0.8346], ["Ge", "2b", 0.5, 0.062, 0.677], ["Ge", "2b", 0.5, 0.2815, 0.1945]], "relaxed_in": "r²SCAN", "starting_structure": "a calculated one from the Alexandria database"}, "values": {"mean_charges_e": {"Nb": 1.04, "Pd": -0.43, "Ge": -0.06}, "charges_of_unlike_sites_e": {"Pd1": -0.51, "Pd2": -0.36, "Ge1": 0.2, "Ge2": -0.39, "Ge3": 0.01}, "mean_basin_volumes_Å3": {"Nb": 14.4, "Pd": 17.4, "Ge": 16.4}}, "ground_state": {"method": "r²SCAN", "program": "our DFT code", "energy_above_hull_meV_per_atom": 26, "magnetic_order": "none"}, "run_times": {"this_property": ["Our DFT code, r²SCAN single point with Bader charges (12 atoms, 462 k-points): 76 s on 16 vCPUs (Intel Xeon)."]}}